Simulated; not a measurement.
{"formula": "Ni9O10", "space_group": "P-1", "property": "surface energy and band edges", "of": {"face": "(1 -1 1)", "termination": "O, with Ni at 0.18 Å, O at 0.36 Å, Ni at 0.52 Å, O at 0.73 Å and Ni at 0.91 Å beneath it as cut"}, "method": {"name": "r²SCAN+U (U = 2.4 eV on Ni) on a slab", "program": "dft", "known_error": "Magnets with a gap are untested, and on ten faces of other crystals ionisation energies were on average 0.8 eV too low in r²SCAN and 0.4 eV off in HSE06, and up to 1.7 and 1.1 too low. No slab in those tests had a U."}, "notes": ["The slab was started in the crystal's magnetic order, and no other was tried at the face.", "The band edges are the crystal's own, and leave out the face's states in the gap.", "The moments are sizes, for each element's outermost atoms, however deep those lie. Each is within a sphere whose radius is about 0.4 of its atom's shortest bond, so a change in that bond at the face changes the value by that alone.", "The cut breaks 24.2 Ni–O (1.88 to 2.15 Å) bonds per nm², for the two new faces together.", "In the slab's middle, the orbitals that have a U started from the crystal's own filling. Near its faces they went on from a thinner slab's, which had started from that too. The free atoms were slightly shaken. The outer ions' other fillings weren't searched, and one may lie lower.", "The slab is bare and stoichiometric. A learned potential (PET-OMat) chose its cut and starting positions, from which r²SCAN+U relaxed it, with its middle held. A reconstruction may have been missed.", "The remaining notes are on the crystal's structure and ground state.", "In our tests on oxides of divalent Mn or Ni, the gap in r²SCAN with a U was mostly too narrow, by up to 1.8 eV.", "r²SCAN+U can choose the wrong magnetic order, or give one to a crystal that really has none."], "structure": {"cell": {"a": 5.072, "b": 5.848, "c": 6.625, "alpha": 102.81, "beta": 98.16, "gamma": 106.9}, "sites": [["Ni", "1a", 0, 0, 0], ["Ni", "2i", 0.1989, 0.8934, 0.392], ["Ni", "2i", 0.2031, 0.4035, 0.3935], ["Ni", "2i", 0.39, 0.7949, 0.7991], ["Ni", "2i", 0.4024, 0.3036, 0.8047], ["O", "2i", 0.1105, 0.9421, 0.7017], ["O", "2i", 0.1192, 0.4616, 0.6889], ["O", "2i", 0.3277, 0.8868, 0.1137], ["O", "2i", 0.3316, 0.3349, 0.1085], ["O", "2i", 0.4974, 0.2462, 0.5053]], "relaxed_in": "r²SCAN+U (U = 2.4 eV on Ni)", "starting_structure": "a calculated one from the Materials Project", "slab": {"atoms": 190, "thickness_A": 18.1, "surface_cell": {"a": 6.53, "b": 15.41, "gamma": 100.4}}}, "values": {"surface_energy_J_per_m2": 1.35, "ionisation_energy_eV": 5.72, "electron_affinity_eV": 5.15, "gap_at_face_eV": 0.37, "filled_surface_states_above_valence_top_eV": 0.2, "tensile_surface_stress_averaged_over_directions_N_per_m": 1.8, "outer_atoms_move_out_from_slab_middle_A": {"O": -0.13}, "moment_within_spheres_of_topmost_atoms_μB": {"Ni": 1.53}, "their_moment_within_spheres_in_the_crystal_μB": {"Ni": 1.01}}, "ground_state": {"method": "r²SCAN+U", "program": "dft", "energy_above_hull_meV_per_atom": 42, "magnetic_order": "antiferromagnetic"}, "notes_on_the_results": {"notes": ["HSE06 wasn't run on this slab, and so gives no band edges, but it gives the crystal a gap of 1.84 eV."]}, "run_times": {"this_property": ["The learned potential PET-OMat, first guess at the structure, which DFT may not use (38 atoms): 8 s on 4 vCPUs (Intel Xeon).", "The learned potential PET-OMat, screening and relaxations of candidate slabs, 6 runs: from 7 s (at most 96 atoms) to 6.6 min (at most 171 atoms, 13 faces) on 16 vCPUs (AMD EPYC), summing to 13 min.", "r²SCAN+U relaxation in a fixed cell, 10 runs (spin-polarised): from 5.6 min (114 atoms, 8 k-points, cell with vacuum, 10 steps) to 39 min (190 atoms, 8 k-points, cell with vacuum, 6 steps) on 16 vCPUs, summing to 2.7 h.", "r²SCAN+U relaxation in a fixed cell (190 atoms, 8 k-points, spin-polarised, cell with vacuum, 6 steps): 13 min on 32 vCPUs (Intel Xeon).", "r²SCAN+U single point, 11 runs (spin-polarised): from 36 s (38 atoms, 120 k-points) to 32 min (190 atoms, 15 k-points, cell with vacuum) on 16 vCPUs, summing to 1.9 h.", "r²SCAN+U single point with band energies, 5 runs (spin-polarised): from 17 s (38 atoms, 50 k-points, bands at 1 k-point) to 44 min (190 atoms, 15 k-points, bands at 17 k-points, cell with vacuum) on 16 vCPUs, summing to 1.7 h.", "HSE06 single point with band energies (38 atoms, 24 k-points, bands at 3 k-points, spin-polarised): 1.9 min on 32 vCPUs (AMD EPYC).", "Together these used 114 vCPU-hours.", "These runs were for 4 cuts of its faces together."]}}